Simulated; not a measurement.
{"formula": "Fr2LiAl3F12", "space_group": "R-3m", "property": "relaxed structure and formation energy", "method": {"name": "r²SCAN", "program": "dft", "known_error": "On oxides and halides in our tests, it missed measured formation enthalpies by 0.07 eV per atom and volumes by 1% on average."}, "notes": ["A learned potential took the relaxation's first steps, and DFT finished it. No distortion of lower symmetry was looked for, except any that an order of spins or orbitals brings, so the crystal may be unstable against one.", "The values with spin–orbit coupling rest on a further run, with no atom moved. All the others leave it out.", "The hull is built from a list of measured and predicted phases of these elements, in the same method. Most of those were relaxed by a learned potential and then loosely by DFT, which in a few left the potential's cell as it was.", "A label such as F1 counts that element's sites, in the structure's order.", "The formation energy is relative to bcc Fr (a calculated form, as the solid has never been made), bcc Li, fcc Al and F₂ molecules.", "Our list of phases has no other structure of this formula, so none was compared.", "Nearly all the compounds of Fr from which the hull is built are copies of like elements' compounds, so a missing competing phase is likelier than usual.", "Francium has no stable isotope, so this crystal is radioactive.", "The gap of a halide in r²SCAN is typically 25 to 35% too narrow, by our tests.", "With spin–orbit coupling a gap in r²SCAN is usually too narrow, so it needn't be nearer the real one than the gap without."], "structure": {"cell": {"a": 6.999, "c": 17.678}, "sites": [["Fr", "6c", 0, 0, 0.3733], ["Li", "3a", 0, 0, 0], ["Al", "9d", 0.5, 0, 0.5], ["F", "18h", 0.1249, 0.8751, 0.1821], ["F", "18h", 0.1375, 0.8625, 0.9306]], "relaxed_in": "r²SCAN", "before_relaxation": {"source": "a guess, made by putting other elements into another crystal's structure, with its cell estimated from like compounds, by learned potentials and a fit to DFT's volumes", "space_group": "R-3m", "cell": {"a": 7.034, "c": 17.747}, "sites": [["Fr", "6c", 0, 0, 0.3729], ["Li", "3a", 0, 0, 0], ["Al", "9d", 0.5, 0, 0.5], ["F", "18h", 0.1257, 0.8743, 0.182], ["F", "18h", 0.1383, 0.8617, 0.9312]]}}, "values": {"formation_energy_eV_per_atom": -3.659, "energy_above_hull_meV_per_atom": 0, "band_gap_eV": 8.02, "gap_is_direct": false, "least_direct_gap_eV": 8.06, "density_g_per_cm3": 5.06, "volume_Å3_per_atom": 13.89, "magnetic_order": "none", "formation_energy_with_spin_orbit_eV_per_atom": -3.659, "band_gap_with_spin_orbit_eV": 7.89, "least_direct_gap_with_spin_orbit_eV": 7.89, "dimensions_of_bonding": 3, "is_polar": false, "nearest_neighbours_Å": {"Al–F": 1.75, "Li–F": 2.07, "Fr–F": 3.06}, "neighbours": {"Fr": "15 F (3 at 3.06, 3 at 3.20 and 9 at 3.56 Å) [3 more F at 3.70 Å]", "Li": "6 F at 2.07 Å [LiF₆ octahedron]", "Al": "6 F (2 at 1.75 and 4 at 1.84 Å) [AlF₆ octahedron]", "F1": "2 Al at 1.84 Å (144° apart) and 2 Fr at 3.20 and 3.56 Å", "F2": "1 Al at 1.75 Å, 1 Li at 2.07 Å and 3 Fr (1 at 3.06 and 2 at 3.56 Å)"}, "shortest_distances_of_other_pairs_Å": {"Al–Al": 3.5, "Li–Al": 3.57}, "lowest_mixture_of_other_formulas": [{"formula": "FrAlF4", "space_group": "Pnma", "share_of_atoms": 0.667, "formation_energy_eV_per_atom": -3.622, "structure_is_by_analogy": true}, {"formula": "Li3AlF6", "space_group": "C2/c", "share_of_atoms": 0.185, "formation_energy_eV_per_atom": -3.476, "structure_is_from": "the Materials Project"}, {"formula": "AlF3", "space_group": "R-3c", "share_of_atoms": 0.148, "formation_energy_eV_per_atom": -3.87, "structure_is_from": "the Materials Project"}], "energy_above_that_mixture_meV_per_atom": -28}, "notes_on_the_results": {"notes": ["Through its 6 F, Li shares corners with 6 Al. Through its 6 F, Al shares corners with 2 Li and 4 Al (Al–F–Al 144°). That count leaves out Fr.", "The relaxed crystal is itself among the listed phases, one built by analogy with a form of Cs₂LiAl₃F₁₂.", "No moments survive from a start with parallel spins.", "The band gap is indirect, from a point near k = (0.17, 0.11, 0.89) to Γ. The least direct gap lies at Γ. Here k is in the reciprocal axes of the conventional cell."]}, "run_times": {"relaxation_and_ground_state": ["The learned potential PET-MAD, first guess at the structure, which DFT may not use (18 atoms): 13 s on 4 vCPUs (AMD EPYC).", "r²SCAN single point, 3 runs (18 atoms): from 8 s (3×3×3 k-mesh) to 33 s (50 k-points, spin-polarised) on 4 vCPUs (AMD EPYC), summing to 61 s.", "r²SCAN relaxation (18 atoms, 50 k-points, 7 steps): 45 s on 4 vCPUs (AMD EPYC).", "r²SCAN single point with band energies, 2 runs (18 atoms, 50 k-points): 20 s (bands at 26 k-points) and 25 s (bands at 33 k-points) on 4 vCPUs (Intel Xeon).", "r²SCAN+SOC single point with band energies, 2 runs (18 atoms, 3×3×3 k-mesh): 30 s (bands at 11 k-points) and 76 s (with a search for the band edges over many further k-points) on 16 vCPUs (AMD EPYC).", "Together these used 39 vCPU-minutes."]}}